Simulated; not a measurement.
{"formula": "LiCa2IO6", "space_group": "R-3", "property": "effective masses", "method": {"name": "r²SCAN without spin–orbit coupling or phonons, as the bare bands' conductivity masses, averaged over each edge's carriers at 300 K", "program": "The DFT code and BoltzTraP2 26.3.1", "known_error": "We have no test on bands as narrow as its holes', whose masses depend strongly on the functional, and whose real carriers often hop as small polarons, while in our tests the electrons' masses of 12 semiconductors were 8% off HSE06's."}, "notes": ["A carrier's mass is the harmonic mean over directions.", "The distance to the next band is the least at one k-point, among the states within 0.1 eV of the edge.", "Coordinates of k are in the reciprocal axes of the conventional cell.", "The remaining notes are on the crystal's structure and ground state.", "The gap in r²SCAN is typically 20 to 30% too narrow, by our tests."], "structure": {"cell": {"a": 5.529, "c": 13.173}, "sites": [["Li", "3a", 0, 0, 0], ["Ca", "6c", 0, 0, 0.2528], ["I", "3b", 0, 0, 0.5], ["O", "18f", 0.0259, 0.4353, 0.2483]], "relaxed_in": "r²SCAN", "starting_structure": "a calculated one from the Alexandria database"}, "values": {"electron_mass_mₑ": 0.95, "electron_masses_by_direction_mₑ": {"in the ab plane": 1.2, "along c": 0.69}, "electron_density_of_states_mass_mₑ": 0.93, "effective_density_of_conduction_states_at_300_K_per_cm3": 2.3e+19, "conduction_bottom_at": "Γ", "distance_to_the_next_conduction_band_eV": 2.67, "hole_mass_mₑ": 3.2, "hole_masses_by_direction_mₑ": {"in the ab plane": 2.8, "along c": 4.2}, "hole_density_of_states_mass_mₑ": 7.7, "effective_density_of_valence_states_at_300_K_per_cm3": 5.4e+20, "valence_top_at": "zone-boundary point k = (0, 0.5, 1)", "distance_to_the_next_valence_band_eV": 0.08}, "ground_state": {"method": "r²SCAN", "program": "dft", "energy_above_hull_meV_per_atom": 22, "magnetic_order": "none"}, "notes_on_the_results": {"notes": ["The remaining notes are on the crystal's structure and ground state.", "The crystal lies 22 meV per atom above another structure of this formula, one built by analogy with a form of NaCa₂IO₆, in space group P2_1/c."]}, "run_times": {"this_property": ["r²SCAN single point with band energies (10 atoms, 80 k-points, bands at 90 k-points): 12 s on 4 vCPUs (Intel Xeon).", "r²SCAN single point with band energies, 4 runs (10 atoms, 80 k-points): from 7 s (bands at 234 k-points) to 9 s (bands at 311 k-points) on 16 vCPUs (Intel Xeon), summing to 30 s.", "BoltzTraP2, band interpolation and Boltzmann transport (10 atoms, 4 bands, 595 irreducible k-points): 17 s on 4 vCPUs (AMD EPYC).", "Together these used 9.9 vCPU-minutes."]}}